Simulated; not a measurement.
{"formula": "CsSbSe2", "space_group": "P2_1/c", "property": "an insulator's band gap by Slater's half-occupation idea, a semilocal stand-in for GW", "method": {"name": "the DFT-1/2 method, starting from the crystal as relaxed in r²SCAN+rVV10", "program": "VASP 6.6.1; Quantum ESPRESSO 7.5 for the free atoms' tabulated potentials", "run_in": "PBEsol-1/2", "in_general": "Ferreira, Marques and Teles's method (2008) adds to PBEsol the change in an atom's potential on losing half an electron, cut off to give the widest gap. It is self-consistent, without spin–orbit coupling. Against Tran and Blaha's measured gaps (2017), ours average 0.3 eV too wide for 32 semiconductors (at worst 1.0), and too narrow for five wide-gap oxides (0.5), seven wide-gap halides (1.0), and copper(I) oxide and halides (0.9). Quantum ESPRESSO's atomic code gives that change in the potential, and VASP the levels. Our own scripts trim the change, add it to the PAW data, choose the shells and radii, and find the band edges.", "caveats": ["Its base functional and its rule for d shells were kept here partly because the alternatives overshot measured gaps further, and this crystal may have been among those compared."]}, "caution": "Some of these results are doubtful; see the notes after them.", "values": {"band_gap_in_PBEsol-1/2_in_eV": 1.92, "excess_of_the_least_direct_gap_over_the_band_gap_in_PBEsol-1/2_in_eV": 0.17}, "structure": {"cell": {"a": 7.569, "b": 10.193, "c": 7.477, "beta": 102.74}, "sites": [["Cs", "4e", 0.1655, 0.5614, 0.2881], ["Sb", "4e", 0.4096, 0.1692, 0.369], ["Se", "4e", 0.1725, 0.2477, 0.5453], ["Se", "4e", 0.3233, 0.5699, 0.7964]], "relaxed_in": "r²SCAN+rVV10", "starting_structure": "a measured one from the Crystallography Open Database"}, "notes_on_the_results": {"notes": ["Band gap in PBEsol-1/2, by VASP, on the structure that r²SCAN+rVV10 gave: 1.92 eV, indirect, from a point near k = (0.07, 0, 0.33) to the zone-boundary point k = (0.5, 0, 0). The least direct gap is 2.09 eV, at a point near k = (0.31, 0, 0.03). Here k is in the reciprocal axes of the conventional cell.", "In plain PBEsol, the valence top's projection on the atoms' orbitals is 74% Se p and 13% Sb p. Half an electron was taken from Se 4p.", "The radius was scanned on a coarser k-mesh, where plain PBEsol gives a gap of 1.15 eV. With Se 4p's potential cut off at 1.66, 1.94 and 2.27 Å, the gap is 1.84, 1.92 and 1.72 eV, so 1.88 Å was taken, at the peak of a curve through those.", "With the correction, Sb 5p holds 12% of the top on that mesh, short of the quarter from which a shell is corrected. Correcting it too, with a quarter of an electron from each bonded shell, would give 1.53 eV there, in place of 1.92. That threshold is only a convention, and a like crystal may fall on its other side.", "With the correction, the projection is 71% Se p, 14% Sb s and 13% Sb p at the valence top, and 41% Sb p, 20% Se p, 15% Sb s and 12% Se s at the conduction bottom. The tin and lead chalcogenides that we tested have such a top too, and their gaps came out too wide by about 0.6 eV or more, partly for want of spin–orbit coupling.", "Band gap in r²SCAN+rVV10 itself, by our DFT code in the ground state: 1.54 eV, indirect, from a point near k = (0.01, 0, 0.37) to the zone-boundary point k = (0.5, 0, 0)."], "on_the_method": {"caveats": ["With the correction, the projection is 71% Se p, 14% Sb s and 13% Sb p at the valence top, and 41% Sb p, 20% Se p, 15% Sb s and 12% Se s at the conduction bottom. The tin and lead chalcogenides that we tested have such a top too, and their gaps came out too wide by about 0.6 eV or more, partly for want of spin–orbit coupling."]}}, "run_times": {"this_calculation": ["VASP, PBEsol-1/2 ground state and band-edge search, with the coarser runs that choose the correction (16 atoms, 16 k-points): 22 min on 16 vCPUs (AMD EPYC)."]}}